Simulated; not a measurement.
{"formula": "Fe3CoAl4", "space_group": "P4/mmm", "property": "magnetic ground state among collinear orders", "method": {"name": "r²SCAN", "program": "dft", "known_error": "On metals of V to Ni other than oxides and halides in our tests, it told rightly whether a magnet has a net moment or is an antiferromagnet in 82 of 96, made strong magnets' net moments 14% too large on average, and gave moments to 13 of 22 that have no magnetic order. Its competing phases and elements may have used one too. Put on one zero, their energies agreed within 0.13 meV per atom in nine of ten, but about one magnetic run in fifty ended in another state."}, "notes": ["The moments are spins alone, and a site's is that within a sphere whose radius is about 0.4 of its atom's shortest bond.", "A label such as Fe1 counts that element's sites, in the structure's order.", "r²SCAN puts the magnetic metals Cr, Fe and Co too low in energy beside many of their compounds, so one that has been made can seem unstable, most of all where that element is among its competing phases.", "r²SCAN can give a metal moments that are too large, or that the real one lacks, and can choose the wrong order."], "caution": "Some of these results are doubtful; see the notes after them.", "structure": {"cell": {"a": 2.761, "c": 12.864}, "sites": [["Fe", "1a", 0, 0, 0], ["Fe", "2g", 0, 0, 0.2579], ["Co", "1b", 0, 0, 0.5], ["Al", "2h", 0.5, 0.5, 0.1291], ["Al", "2h", 0.5, 0.5, 0.3861]], "relaxed_in": "r²SCAN", "starting_structure": "a calculated one from the Alexandria database"}, "values": {"magnetic_order": "antiferromagnetic", "kind_of_order_is_decided_in_this_method": true, "net_moment_μB_per_formula_unit": 0.0, "site_moments_μB": {"Fe1": [2.19, -2.19], "Fe2": [2.14, -2.14], "Co": [0.67, -0.67]}, "list_of_orders": [{"order": "spins opposed in none of the Fe1–Fe1 pairs at 2.70 Å, all of the Fe1–Fe2 pairs at 3.59 Å and all of the Fe2–Fe2 pairs at 6.55 Å", "energy_meV_per_magnetic_atom": -39}, {"order": "spins opposed in none of the Fe1–Fe1 pairs at 2.70 Å, all of the Fe1–Fe2 pairs at 3.59 Å and none of the Fe2–Fe2 pairs at 6.55 Å", "energy_meV_per_magnetic_atom": -39}, {"order": "parallel spins", "energy_meV_per_magnetic_atom": 0}, {"order": "the ground state's order (spins opposed in all of the Fe1–Fe1 pairs at 2.70 Å, none of the Fe1–Fe2 pairs at 3.59 Å and none of the Fe2–Fe2 pairs at 6.55 Å)", "energy_meV_per_magnetic_atom": 5.1}]}, "ground_state": {"method": "r²SCAN", "program": "dft", "energy_above_hull_meV_per_atom": 15}, "notes_on_the_results": {"notes": ["By their coarse meshes of k-points, the list's energies can be several meV off.", "Spins are opposed in all of the Co–Co pairs at 2.76 Å and in all of the Fe1–Fe1 pairs at 2.76 Å. The spins form alternating (110) layers, 2.0 Å apart.", "This is the lowest state found from 31 collinear starts. The list's distances and energies, per Fe or Co atom, are from rougher runs with fewer k-points, on one structure from earlier in the search, far from the final one. With the two compared states relaxed and with the full k-points, this state lies 47 meV per Fe or Co atom below parallel spins. The order that is lowest in the list was relaxed too, and ended clearly higher. The list leaves out further states, from +2.2 up.", "This order ends lower than in the list, after a relaxation that strains the crystal by up to 6.5% and shifts atoms by up to 0.07 Å."]}}